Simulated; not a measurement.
{"formula": "Zr3NiRhCuAl3", "space_group": "P-6", "property": "orbital make-up of the electronic states", "method": {"name": "r²SCAN, with Löwdin's projections of the states", "program": "our DFT code", "known_error": "In our tests on 61 crystals, our DFT code and VASP agreed within 0.05 eV on a centre and 1 point on a share nine times in ten, but another choice of orbitals often changes a share by 10 to 60% of itself, and typically moves a centre by 0.1 eV, or by 0.3 for an early metal's d and 0.7 for a metal's p."}, "notes": ["Our DFT code projects the states on free atoms' orbitals, made orthogonal by Löwdin's method, and our own script averages over energy, so counts and shares are approximate.", "A shell's centre is the mean energy of the middle 80% of its filled states, over all its element's atoms, and its marks are the means around their 10% and 90% points. Its count includes its share of the bonds, so a formally empty shell has one too.", "Energies are from the Fermi level, and states are counted down to −12 eV, or −17 for Zr 4d and Al 3p. A shell may have gaps between its marks, so its centre is a mean and needn't be a level. Weight in a distant band can pull a mark far out, and the centre too.", "Densities of states are of both spins, and are converged to about 5%, except beside narrow peaks and in dips. Those at the Fermi level are averaged over about 0.1 eV, so beside a steep edge they take in its tail.", "The rest of the states lies in shells that aren't named, such as most elements' outer s, or in no orbital, as between the atoms. Most metals' empty p shells aren't projected on, so their neighbours' counts and shares take in part of that weight."], "structure": {"cell": {"a": 6.982, "c": 3.524}, "sites": [["Zr", "3j", 0.0042, 0.4062, 0], ["Ni", "1a", 0, 0, 0], ["Rh", "1d", "1/3", "2/3", 0.5], ["Cu", "1f", "2/3", "1/3", 0.5], ["Al", "3k", 0.2466, 0.2425, 0.5]], "relaxed_in": "r²SCAN", "starting_structure": "a calculated one from the Open Quantum Materials Database"}, "values": {"filled_shells": {"Zr 4d": {"electrons_per_atom": 3.0, "centre_eV": -2.33, "lower_mark_eV": -5.0, "upper_mark_eV": -0.4}, "Ni 3d": {"electrons_per_atom": 8.9, "centre_eV": -2.33, "lower_mark_eV": -3.4, "upper_mark_eV": -1.2}, "Rh 4d": {"electrons_per_atom": 8.3, "centre_eV": -3.29, "lower_mark_eV": -4.4, "upper_mark_eV": -1.9}, "Cu 3d": {"electrons_per_atom": 9.6, "centre_eV": -3.57, "lower_mark_eV": -4.1, "upper_mark_eV": -2.7}, "Al 3p": {"electrons_per_atom": 2.4, "centre_eV": -2.91, "lower_mark_eV": -6.1, "upper_mark_eV": -0.5}}, "states_at_the_fermi_level_per_eV_per_atom": 0.31, "mean_states_per_eV_per_atom_in_ranges_from_the_fermi_level": {"−1.5 to 0 eV": 0.66, "−0.3 to 0 eV": 0.5, "0 to 0.3 eV": 0.27, "0 to 1.5 eV": 0.61}, "shares_at_the_fermi_level_percent": {"Zr 4d": 52, "Al 3p": 18, "Rh 4d": 8, "Ni 3d": 7, "Cu 3d": 3, "the rest": 12}, "states_at_the_fermi_level_per_eV_per_atom_of_its_element": {"Zr 4d": 0.49, "Ni 3d": 0.2, "Rh 4d": 0.22, "Cu 3d": 0.096, "Al 3p": 0.17}}, "ground_state": {"method": "r²SCAN", "program": "our DFT code", "energy_above_hull_meV_per_atom": 2, "magnetic_order": "none"}, "notes_on_the_results": {"notes": ["Within 1.5 eV of the Fermi level the density of states, per eV and atom and averaged over about 0.1 eV, is highest (1.14) at +1.05 eV. It stays above half of that from +0.53 to +1.23 eV. Within 1.5 eV of the Fermi level it is lowest (0.26) at +0.20 eV."]}, "run_times": {"this_property": ["Our DFT code, r²SCAN single point with density of states (9 atoms, 360 k-points, 2,299-point k-mesh for the density of states): 27 s on 16 vCPUs (AMD EPYC)."]}}